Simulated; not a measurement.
{"formula": "Ca2AgZn3Al4", "space_group": "P-4m2", "property": "optical response and colour of a metal", "method": {"name": "r²SCAN", "program": "dft", "known_error": "In our tests on 21 metals, its reflectance near 633 nm missed the measured one by 4 percentage points in the median, but by 19 to 28 in copper, TiN and AuAl₂, and in an earlier test by 38 in VN."}, "notes": ["The spectrum is that of independent particles, without local fields or spin–orbit coupling. The free electrons' damping isn't calculated, but taken as 0.1 eV. The transitions between bands are smeared by 0.1 eV, and their lifetimes, which would smooth peaks and dips, are left out.", "A reflectance is a flat surface's at normal incidence, and the colour is that of its mirror reflection in daylight. They and ε are means over polarisations. The film is free-standing and has that mean ε, and the sunlight is AM1.5G. The sphere is far smaller than the wavelength, and a value for a range is a mean over photon energy. The dip is the lowest clear local minimum from 390 to 750 nm, and its place is only rough.", "The lowest plasmon is taken as the first energy at which ε₁ rises through zero with an ε₂ under 2, or under 5 if that zero is sharp. The strongest peak of energy loss can lie far higher. Over 8 eV ε₁ often grazes zero, so the plasmon can be many eV wide, and another zero could have counted. Its energy hasn't been tested against measurement."], "structure": {"cell": {"a": 4.202, "c": 11.061}, "sites": [["Ca", "2g", 0, 0.5, 0.2517], ["Ag", "1a", 0, 0, 0], ["Zn", "1b", 0.5, 0.5, 0], ["Zn", "2g", 0, 0.5, 0.6378], ["Al", "1c", 0.5, 0.5, 0.5], ["Al", "1d", 0, 0, 0.5], ["Al", "2g", 0, 0.5, 0.864]], "relaxed_in": "r²SCAN", "starting_structure": "a calculated one from the Alexandria database"}, "values": {"unscreened_plasma_energy_of_free_electrons_eV": 5.98, "least_unscreened_plasma_energy_over_polarisations_eV": 5.62, "polarisation_of_plasmon_and_onset": "none, as they are those of the mean ε", "lowest_plasmon_eV": 12.41, "interband_onset_eV": null, "reflectance_percent": {"450 nm": 55, "550 nm": 56, "633 nm": 53, "650 nm": 54}, "permittivity_at_633_nm": {"ε1": -2.5, "ε2": 17}, "dip_in_reflectance": {"wavelength_nm": 420, "reflectance_percent": 52}, "interband_ε2": {"0.5 eV": 50, "0.75 eV": 29, "1 eV": 19, "1.25 eV": 13, "1.5 eV": 15, "2 eV": 17, "3 eV": 15, "5 eV": 4.9}, "plasmonic_quality_−ε1/ε2_at_633_nm": 0.14, "colour_CIELAB": {"L*": 79, "a*": -2, "b*": 1, "C*": 2}, "sunlight_absorbed_by_an_opaque_piece_percent": 34, "daylight_through_a_10_nm_film_percent": 26, "width_of_hyperbolic_range_eV": 0.0, "absorption_of_a_small_sphere_in_water_um2_per_um3": {"400 to 700 nm": 17, "700 to 1350 nm": 6.2}, "mean_interband_ε2_from_800_to_2500_nm": 22}, "ground_state": {"method": "r²SCAN", "program": "dft", "energy_above_hull_meV_per_atom": 49, "magnetic_order": "none"}, "notes_on_the_results": {"notes": ["The free electrons' plasma energy is 5.98 eV (6.2 across c and 5.6 along c). With the transitions between bands, the lowest plasmon lies at 12.41 eV, where the mean ε₁ rises through zero and ε₂, with the free electrons' part, is 0.49.", "Up to 8 eV, the mean ε₂ of the transitions between bands has a local peak of 18 at 2.1 eV. It is already over 1 at 0.3 eV, the lowest energy that is looked at, so no onset is given. A clear window, in which it stays under 1 just above the plasmon, is looked for only where the plasmon lies under 5 eV.", "At 633 nm, by axis, ε is −3.0 + 22i across c and −1.5 + 7.8i along c. Depending on the polarisation, it reflects 58% across c and 43% along c, a contrast of 15 points.", "Between 0.5 and 5 eV, a small sphere of it in water absorbs with its most prominent peak at 1.90 eV, where its cross-section for each volume is 16 μm² per μm³ and ε is −3.5 + 7.3i for the polarisation that absorbs most. By 5 eV that cross-section has risen further, to 102. The sphere's plasmon needs ε₁ near −3.5 and a small ε₂.", "From 2.02 eV to 2.67 eV, ε₁ is negative for one polarisation and positive for another, and that is the widest of several such stretches. But to count as hyperbolic it has to be larger in size than ε₂ in both, and no such range is 0.05 eV wide. Within that stretch it comes nearest at 2.16 eV, where ε is −6.9 + 21i across c and 1.6 + 12i along c."]}, "run_times": {"this_property": ["r²SCAN single point with independent-particle optics (10 atoms, 300 k-points, 75-point k-mesh for the optics, 113 bands, k·p interpolation between the k-points): 72 s on 4 vCPUs (AMD EPYC)."]}}